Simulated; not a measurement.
{"formula": "Mg3Ta2Al18", "space_group": "Fd-3m", "property": "phonon spectrum", "method": {"name": "harmonic phonons by finite displacements in r²SCAN", "program": "The DFT code for the forces and phonopy 4.13 for the interpolation, with our own scripts for the force constants and sums", "known_error": "In our tests on crystals that r²SCAN makes metals without moments, the entropy at 298 K was typically 2% from the measured one and at worst 13% too low (13 crystals), the highest optical frequency at Γ, without any longitudinal shift, typically 4% and at worst 14% (14), and the zone's boundary wasn't tested."}, "notes": ["The force constants are from frozen waves at 3 distinct wavevectors, on a superlattice that is at least 20 Å across.", "The electrons are smeared by 0.15 eV, which weakens any anomaly that comes from the Fermi surface.", "The sums over the modes are given whether or not the crystal survives to each temperature, and leave out anharmonicity, thermal expansion and the electrons' part.", "The k-points can move a metal's low modes far: in our tests a denser mesh raised one by half in one metal, and made a large imaginary one real in another.", "An instability that the Fermi surface causes between the calculated wavevectors could be missed, as could a weak one to a uniform strain.", "The Debye temperature is that of a Debye spectrum with the same mean frequency, and can lie far from the usual one, which rests on the sound waves.", "The dispersion's lines are in the reciprocal axes of the conventional cell, and run from Γ up to the wave that doubles the primitive cell. A point with * is interpolated, which is least sure for the lowest branches, and can make a real mode imaginary. Only the lowest and the highest modes are listed, and … stands for the rest.", "The values leave out spin–orbit coupling."], "values": {"has_imaginary_modes": false, "highest_frequency_cm-1": 427, "optical_frequencies_at_gamma_cm-1": [103, 103, 103, 106, 106, 106, 122, 122, 122, 125, 125, 130, 130, 130, 130, 130, 130, 135, 143, 143, 146, 146, 146, 150, 150, 150, 150, 150, 150, 150, 150, 154, 154, 154, 158, 158, 158, 166, 166, 166, 171, 171, 171, 175, 175, 175, 175, 179, 179, 180, 180, 180, 185, 185, 192, 192, 192, 196, 196, 196, 197, 202, 202, 202, 202, 202, 203, 211, 211, 211, 220, 220, 220, 230, 230, 230, 231, 231, 231, 233, 233, 233, 236, 236, 236, 239, 239, 239, 240, 241, 261, 261, 261, 265, 265, 268, 271, 271, 271, 275, 275, 277, 277, 277, 279, 291, 291, 291, 293, 293, 293, 306, 306, 308, 308, 327, 327, 327, 344, 344, 344, 363, 368, 395, 395, 395, 410, 410, 410, 423, 423, 423, 423, 423, 423], "frequencies_at_zone_boundary_cm-1": {"L": [61, 61, 81, 81, 98, 106, 111, 111, 113, 113, 114, 123, 126, 126, 130, 131, 131, 131, 133, 137, 137, 138, 138, 139, 144, 144, 148, 148, 148, 148, 149, 152, 153, 153, 153, 156, 158, 158, 159, 159, 159, 162, 164, 164, 169, 172, 172, 173, 173, 178, 178, 178, 179, 179, 181, 181, 186, 189, 189, 192, 199, 199, 199, 199, 199, 203, 204, 206, 207, 208, 208, 209, 210, 210, 212, 212, 220, 223, 225, 225, 226, 226, 230, 230, 233, 239, 244, 244, 246, 246, 246, 246, 252, 254, 257, 257, 265, 265, 268, 268, 269, 269, 274, 279, 279, 280, 285, 287, 288, 288, 290, 290, 291, 292, 306, 306, 313, 313, 336, 336, 339, 339, 341, 351, 355, 359, 395, 402, 402, 406, 406, 409, 420, 422, 422, 426, 426, 426], "X": [75, 75, 90, 90, 99, 99, 104, 104, 112, 112, 119, 119, 125, 125, 131, 131, 132, 132, 132, 132, 137, 137, 142, 142, 143, 143, 144, 144, 151, 151, 152, 152, 155, 155, 158, 158, 160, 160, 162, 162, 163, 163, 167, 167, 167, 167, 168, 168, 170, 170, 177, 177, 181, 181, 182, 182, 187, 187, 187, 187, 192, 192, 196, 196, 198, 198, 207, 207, 208, 208, 211, 211, 211, 211, 219, 219, 220, 220, 222, 222, 227, 227, 227, 227, 228, 228, 245, 245, 249, 249, 253, 253, 254, 254, 256, 256, 266, 266, 269, 269, 271, 271, 274, 274, 279, 279, 285, 285, 285, 285, 286, 286, 288, 288, 307, 307, 324, 324, 336, 336, 340, 340, 342, 342, 356, 356, 401, 401, 404, 404, 407, 407, 420, 420, 424, 424, 427, 427]}, "dispersion_cm-1": {"(ζ, 0, 0)": {"ζ = 0": [0, 0, 0, 103, 103, 103, 106, 106, 106, 122, 122, 122, 125, 125, 129, 129, 129, 130, 130, 130, 135, 143, 143, 146, 146, 146, 150, 150, 150, 150, 150, 151, 151, 151, 154, 154, 154, 158, 158, 158, "…", 363, 368, 395, 395, 395, 410, 410, 410, 423, 423, 423, 423, 423, 423], "ζ = 1/2*": [46, 46, 72, 98, 98, 101, 101, 104, 107, 112, 118, 124, 124, 129, 129, 130, 133, 134, 134, 134, 135, "…", 409, 409, 421, 421, 424, 424, 426, 426], "ζ = 1": [75, 75, 90, 90, 99, 99, 104, 104, 112, 112, 119, 119, 125, 125, 131, 131, 132, 132, 132, 132, 137, 137, 142, 142, 143, 143, 144, 144, 151, 151, "…", 404, 404, 407, 407, 420, 420, 424, 424, 427, 427]}, "(ζ, ζ, 0)": {"ζ = 0": [0, 0, 0, 103, 103, 103, 106, 106, 106, 122, 122, 122, 125, 125, 129, 129, 129, 130, 130, 130, 135, 143, 143, 146, 146, 146, 150, 150, 150, 150, 150, 151, 151, 151, 154, 154, 154, 158, 158, 158, "…", 363, 368, 395, 395, 395, 410, 410, 410, 423, 423, 423, 423, 423, 423], "ζ = 1/2*": [58, 63, 88, 89, 93, 95, 105, 110, 112, 114, 115, 124, 124, 126, 128, "…", 421, 423, 425, 426, 427], "ζ = 1": [75, 75, 90, 90, 99, 99, 104, 104, 112, 112, 119, 119, 125, 125, 131, 131, 132, 132, 132, 132, 137, 137, 142, 142, 143, 143, 144, 144, 151, 151, "…", 404, 404, 407, 407, 420, 420, 424, 424, 427, 427]}, "(ζ, ζ, ζ)": {"ζ = 0": [0, 0, 0, 103, 103, 103, 106, 106, 106, 122, 122, 122, 125, 125, 129, 129, 129, 130, 130, 130, 135, 143, 143, 146, 146, 146, 150, 150, 150, 150, 150, 151, 151, 151, 154, 154, 154, 158, 158, 158, "…", 363, 368, 395, 395, 395, 410, 410, 410, 423, 423, 423, 423, 423, 423], "ζ = 1/4*": [38, 38, 65, 95, 95, 102, 107, 107, 107, 118, 118, 123, 126, 126, 131, 131, 131, 131, 134, 134, 134, 143, 143, 144, 144, 147, 147, "…", 410, 421, 422, 422, 425, 425, 426], "ζ = 1/2": [61, 61, 81, 81, 98, 106, 111, 111, 113, 113, 114, 123, 126, 126, 130, 131, 131, 131, 133, 137, 137, 138, 138, "…", 409, 420, 422, 422, 426, 426, 426]}}, "density_of_states": {"bin_width_cm-1": 25, "percent_of_modes": [0, 0, 1, 3, 5, 12, 14, 11, 11, 9, 8, 8, 3, 4, 1, 1, 6, 2]}, "mean_frequency_cm-1": 223, "mean_frequency_by_element_cm-1": {"Mg": 169, "Ta": 161, "Al": 239}, "debye_temperature_of_the_mean_frequency_K": 427, "widest_gap_cm-1": 27, "branch_groups": [{"branches": 114, "range_cm-1": [0, 293], "kinetic_energy_percent": {"Al": 74, "Mg": 16, "Ta": 10}}, {"branches": 12, "range_cm-1": [306, 368], "kinetic_energy_percent": {"Al": 99}}, {"branches": 6, "range_cm-1": [395, 410], "kinetic_energy_percent": {"Al": 97}}, {"branches": 6, "range_cm-1": [419, 427], "kinetic_energy_percent": {"Al": 95}}], "zero_point_energy_meV_per_atom": 41.4, "vibrational_free_energy_meV_per_atom": {"50 K": 41, "100 K": 39, "200 K": 26, "298 K": 4, "600 K": -108, "1000 K": -314}, "vibrational_entropy_J_per_K_mol_atoms": {"50 K": 1.3, "100 K": 6.6, "200 K": 18.0, "298 K": 26.5, "600 K": 42.9, "1000 K": 55.5}, "isochoric_heat_capacity_J_per_K_mol_atoms": {"50 K": 3.8, "100 K": 12.1, "200 K": 20.0, "298 K": 22.4, "600 K": 24.3, "1000 K": 24.7}, "isochoric_specific_heat_at_298_K_J_per_g_K": 0.561, "mean_on_site_force_constant_N_per_m": {"Mg": 44, "Ta": 327, "Al": 103}, "rms_displacement_along_one_axis_at_298_K_Å": {"Mg": 0.119, "Ta": 0.054, "Al": 0.091}, "rms_displacement_along_one_axis_at_0_K_Å": {"Mg": 0.067, "Ta": 0.026, "Al": 0.055}}, "structure": {"origin_choice": 2, "cell": {"a": 14.723}, "sites": [["Mg", "8a", 0.125, 0.125, 0.125], ["Mg", "16c", 0, 0, 0], ["Ta", "16d", 0.5, 0.5, 0.5], ["Al", "48f", 0.4828, 0.125, 0.125], ["Al", "96g", 0.0593, 0.0593, 0.3231]], "relaxed_in": "r²SCAN", "starting_structure": "a calculated one from the Materials Project"}, "ground_state": {"method": "r²SCAN", "program": "dft", "energy_above_hull_meV_per_atom": 0, "magnetic_order": "none"}, "notes_on_the_results": {"notes": ["The zone's boundary is listed only where a wave doubles the cell. The softest mode there has 53% of its kinetic energy on Al and 45% on Ta, and moves the atoms mostly across the wavevector."]}, "run_times": {"this_property": ["r²SCAN single point, 36 runs: from 16 s (46 atoms, 128 k-points) to 3.5 min (92 atoms, 64 k-points) on 16 vCPUs, summing to 77 min.", "phonopy, phonon spectrum and thermal properties from given force constants (46 atoms): 3 s on 4 vCPUs (AMD EPYC).", "phonopy, phonon density of states from given force constants (46 atoms): 2 s on 4 vCPUs (AMD EPYC).", "phonopy, phonon dispersion from given force constants (46 atoms): 2 s on 4 vCPUs (AMD EPYC).", "Together these used 20 vCPU-hours."]}}